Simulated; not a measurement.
{"formula": "Ba2CeS4", "space_group": "Pbam", "property": "orbital make-up of the electronic states", "method": {"name": "r²SCAN+rVV10, with Löwdin's projections of the states", "program": "our DFT code", "known_error": "In our tests on 61 crystals, our DFT code and VASP agreed within 0.05 eV on a centre and 1 point on a share nine times in ten, but another choice of orbitals often changes a share by 10 to 60% of itself, and typically moves a centre by 0.1 eV, or by 0.3 for an early metal's d and 0.7 for a metal's p."}, "notes": ["Our DFT code projects the states on free atoms' orbitals, made orthogonal by Löwdin's method, and our own script averages over energy, so counts and shares are approximate.", "A shell's centre is the mean energy of the middle 80% of its filled states, over all its element's atoms, and its marks are the means around their 10% and 90% points. Its count includes its share of the bonds, so a formally empty shell has one too.", "Energies are from the valence-band top, and states are counted down to −12 eV, or −17 for Ba 5p, Ce 5d and S 3p. A shell may have gaps between its marks, so its centre is a mean and needn't be a level. Weight in a distant band can pull a mark far out, and the centre too.", "The shares of the highest filled and the lowest empty state are means over any states that are degenerate with them. Those within 0.3 eV can differ, since a flatter band nearby can outweigh that state.", "The rest of the states lies in shells that aren't named, such as most elements' outer s, or in no orbital, as between the atoms. Most metals' empty p shells aren't projected on, so their neighbours' counts and shares take in part of that weight.", "The empty d shell of Ba is projected on for the shares, and not for the counts.", "The d shells of Ba and Ce are wide enough to take in part of the neighbours' states, so their weight in the filled states can be too high.", "These states are calculated without spin–orbit coupling, which would split Ba 5p and Ce 4f.", "The remaining notes are on the crystal's structure and ground state.", "r²SCAN leaves the 4f electron of trivalent Ce at the Fermi level, which can make an insulator a metal. A partly filled 4f shell has several states in r²SCAN, and a calculation can end in one that is up to 0.1 eV per atom above the lowest.", "The gap in r²SCAN+rVV10 is typically 20 to 30% too narrow, by our tests."], "caution": "The crystal's structure or ground state is in some doubt; see the notes after the results.", "values": {"filled_shells": {"Ba 5p": {"electrons_per_atom": 6.0, "centre_eV": -11.52, "lower_mark_eV": -12.3, "upper_mark_eV": -10.2}, "Ce 5d": {"electrons_per_atom": 2.1, "centre_eV": null, "lower_mark_eV": null, "upper_mark_eV": -1.0}, "Ce 4f": {"electrons_per_atom": 1.0, "centre_eV": -0.47, "lower_mark_eV": -1.2, "upper_mark_eV": -0.1}, "S 3p": {"electrons_per_atom": 5.0, "centre_eV": -1.1, "lower_mark_eV": -2.1, "upper_mark_eV": -0.3}}, "shares_within_0.3_eV_of_the_valence_band_top_percent": {"S 3p": 78, "Ce 4f": 15, "Ba 5d": 3, "Ce 5d": 1, "the rest": 3}, "shares_within_0.3_eV_of_the_conduction_band_bottom_percent": {"Ce 4f": 97, "S 3p": 2, "Ba 5d": 1}, "shares_of_the_highest_filled_state_percent": {"S 3p": 70, "Ce 4f": 27, "Ba 5d": 1, "the rest": 2}, "shares_of_the_lowest_empty_state_percent": {"Ce 4f": 99, "Ba 5d": 1}}, "structure": {"cell": {"a": 7.717, "b": 12.336, "c": 4.35}, "sites": [["Ba", "4g", 0.08, 0.3193, 0], ["Ce", "2b", 0, 0, 0.5], ["S", "4g", 0.2164, 0.0509, 0], ["S", "4h", 0.1343, 0.8016, 0.5]], "relaxed_in": "r²SCAN+rVV10", "starting_structure": "a calculated one from the Alexandria database"}, "ground_state": {"method": "r²SCAN+rVV10", "program": "our DFT code", "energy_above_hull_meV_per_atom": 6, "magnetic_order": "none"}, "notes_on_the_results": {"notes": ["Part of Ce 5d lies far down, among the s bands, which pull its lower mark down to −10.9 eV, and can pull its centre too, which comes out at −2.82 eV, so neither is given as a value.", "The highest energy at which Ba 5p holds most of the states is −11.28 eV, with no empty range between that and the next filled states.", "The remaining notes are on the crystal's structure and ground state.", "Its Ce comes out tetravalent, with no moment, which is doubtful in a compound without N, O, F or Cl: in our tests Ce was trivalent in all 30 such compounds that had a gap and a measured structure, though most of their formulas ask for that. So the real crystal, if it exists, may have moments on Ce, and then a narrower gap or none, whatever the method's usual error."]}, "run_times": {"this_property": ["Our DFT code, r²SCAN+rVV10 single point with density of states, 2 runs (14 atoms, 72 k-points, 455-point k-mesh for the density of states): 41 to 45 s each on 16 vCPUs (Intel Xeon).", "Of these, the runs added for the analysis of the shells (methods run: r²SCAN+rVV10) used 11 vCPU-minutes.", "Of these, the runs added for the analysis of the band edges (methods run: r²SCAN+rVV10) used 12 vCPU-minutes.", "A calculation may also rest on runs that weren't added for it."]}}